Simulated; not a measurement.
{"formula": "TeSe2", "space_group": "R-3m", "property": "effective masses", "method": {"name": "r²SCAN+rVV10 without spin–orbit coupling or phonons, as the bare bands' conductivity masses, averaged over each edge's carriers at 300 K", "program": "The DFT code and BoltzTraP2 26.3.1"}, "notes": ["A carrier's mass is the harmonic mean over directions.", "The distance to the next band is the least at one k-point, among the states within 0.1 eV of the edge.", "Spin–orbit coupling on its heavy atoms can change the masses markedly.", "Coordinates of k are in the reciprocal axes of the conventional cell.", "The remaining notes are on the crystal's structure and ground state.", "The ground state's two gaps alone don't show whether spin–orbit coupling has inverted the bands.", "With spin–orbit coupling a gap in r²SCAN+rVV10 is usually too narrow, unless the bands are inverted, so it needn't be nearer the real one than the gap without."], "caution": "Some of these results are doubtful; see the notes after them.", "values": {"electron_mass_mₑ": 0.11, "electron_masses_by_direction_mₑ": {"in the ab plane": 0.1, "along c": 0.13}, "electron_density_of_states_mass_mₑ": 0.099, "effective_density_of_conduction_states_at_300_K_per_cm3": 7.8e+17, "conduction_bottom_at": "zone-boundary point k = (0, 0, 1.5)", "distance_to_the_next_conduction_band_eV": 0.92, "hole_mass_mₑ": 0.6, "hole_masses_by_direction_mₑ": {"in the ab plane": 0.65, "along c": 0.52}, "hole_density_of_states_mass_mₑ": 2.4, "effective_density_of_valence_states_at_300_K_per_cm3": 9.4e+19, "valence_top_at": "near k = (0.04, 0.02, 1.5)", "distance_to_the_next_valence_band_eV": 0.81}, "structure": {"cell": {"a": 3.937, "c": 18.792}, "sites": [["Te", "3a", 0, 0, 0], ["Se", "6c", 0, 0, 0.2448]], "relaxed_in": "r²SCAN+rVV10", "starting_structure": "a calculated one from the Open Quantum Materials Database"}, "ground_state": {"method": "r²SCAN+rVV10", "program": "dft", "energy_above_hull_meV_per_atom": 19, "magnetic_order": "none"}, "notes_on_the_results": {"notes": ["Spin–orbit coupling may invert these bands, which would make these masses false.", "The remaining notes are on the crystal's structure and ground state.", "The crystal's relaxation began in space group C2/m with 3 atoms in the primitive cell, and ended within 0.03 Å of the higher symmetry of space group R-3m.", "The crystal lies 19 meV per atom above another structure of this formula, one from the Materials Project in space group C2, whose strongest bonds, judged by their lengths, form chains.", "In r²SCAN+rVV10, a gap as narrow as this crystal's is often half the real one, or less."], "on_the_method": {"known_error": "Spin–orbit coupling takes much of this crystal's gap, so these masses can be far off, which our tests don't cover."}}, "run_times": {"this_property": ["r²SCAN+rVV10 single point with band energies, 6 runs (3 atoms, 256 k-points): from 5 s (bands at 1 k-point) to 10 s (bands at 320 k-points) on 4 vCPUs (AMD EPYC), summing to 49 s.", "BoltzTraP2, band interpolation and Boltzmann transport (3 atoms, 2 bands, 593 irreducible k-points): 12 s on 4 vCPUs (AMD EPYC).", "Together these used 4.1 vCPU-minutes."]}}